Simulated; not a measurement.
{"formula": "C18H12O14Y2", "space_group": "P-1", "property": "spin–orbit splittings at the band edges", "method": {"name": "r²SCAN with spin–orbit coupling", "program": "dft", "known_error": "In our tests on 11 semiconductors with no atom heavier than tellurium, r²SCAN's split-off energies were typically 5% under the measured ones (in Carrier and Wei, arXiv:cond-mat/0403409), while its gaps are usually too narrow, and its spin splittings have had only one test against measurement (Sakano et al., arXiv:1205.3005)."}, "notes": ["The bands, and so the gap, were made self-consistent with spin–orbit coupling, with no atom moved.", "The crystal has an inversion, which with time reversal keeps every level twofold, so no band's spins are split.", "Coordinates of k are in the reciprocal axes of the conventional cell.", "The remaining notes are on the crystal's structure and ground state.", "The gap in r²SCAN+rVV10 is typically 20 to 30% too narrow, by our tests."], "values": {"r²SCAN_gap_without_the_coupling_eV": 3.26, "r²SCAN_gap_with_the_coupling_eV": 3.26, "valence_top_at": "zone-boundary point k = (0, 0.5, 0.5)", "conduction_bottom_at": "zone-boundary point k = (0.5, −0.5, 0)", "valence_spin_splitting_meV": 0, "valence_spin_splitting_coefficient_α_eV_Å": 0, "conduction_spin_splitting_meV": 0, "conduction_spin_splitting_coefficient_α_eV_Å": 0}, "structure": {"cell": {"a": 7.03, "b": 7.503, "c": 10.121, "alpha": 75.05, "beta": 72, "gamma": 88.06}, "sites": [["Y", "2i", 0.1866, 0.2838, 0.4867], ["H", "2i", 0.2239, 0.4136, 0.1503], ["H", "2i", 0.1907, 0.8002, 0.0879], ["H", "2i", 0.337, 0.3908, 0.8992], ["H", "2i", 0.279, 0.6618, 0.3275], ["H", "2i", 0.439, 0.8048, 0.8514], ["H", "2i", 0.4937, 0.587, 0.3288], ["C", "2i", 0.0646, 0.4895, 0.8577], ["C", "2i", 0.1284, 0.4646, 0.7098], ["C", "2i", 0.1258, 0.4498, 0.0847], ["C", "2i", 0.1897, 0.4386, 0.9434], ["C", "2i", 0.2133, 0.9885, 0.2761], ["C", "2i", 0.327, 0.8864, 0.0491], ["C", "2i", 0.3607, 0.9969, 0.1323], ["C", "2i", 0.4186, 0.9287, 0.5568], ["C", "2i", 0.4656, 0.8888, 0.9171], ["O", "2i", 0.0343, 0.5334, 0.6213], ["O", "2i", 0.1152, 0.8358, 0.3443], ["O", "2i", 0.1974, 0.1278, 0.324], ["O", "2i", 0.2497, 0.9877, 0.6052], ["O", "2i", 0.2702, 0.3593, 0.6752], ["O", "2i", 0.3591, 0.5519, 0.3312], ["O", "2i", 0.4711, 0.7659, 0.5908]], "relaxed_in": "r²SCAN+rVV10", "starting_structure": "a measured one from the Crystallography Open Database"}, "ground_state": {"method": "r²SCAN+rVV10", "program": "dft", "energy_above_hull_meV_per_atom": 135, "magnetic_order": "none"}, "notes_on_the_results": {"notes": ["Without the coupling, neither edge is a threefold level that lies clear of the other bands, so no split-off energy is given."]}, "run_times": {"this_property": ["r²SCAN single point, 2 runs (46 atoms): 17 s (84 k-points) and 18 s (24 k-points) on 16 vCPUs (AMD EPYC).", "r²SCAN single point with band energies, 2 runs (46 atoms, 24 k-points): 13 s (bands at 59 k-points) and 30 s (bands at 108 k-points) on 16 vCPUs (AMD EPYC).", "r²SCAN+SOC single point with band energies (46 atoms, 24 k-points, with a search for the band edges over many further k-points): 26 s on 16 vCPUs (AMD EPYC).", "Together these used 28 vCPU-minutes."]}}